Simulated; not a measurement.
{"formula": "Na2S4O6·2H2O", "space_group": "C2", "property": "large polarons", "method": {"name": "r²SCAN, by Fröhlich's model and Feynman's solution of it, from the band masses, the Born charges and the vibrations at Γ", "program": "dft", "known_error": "In our tests on six simple semiconductors and halides, the electrons' coupling lay within 20% of the value that follows from measurements in five (listed by Devreese, arXiv:cond-mat/0004497) and was half of it in CuCl (whose measured phonon we took from memory), and holes, edges of d or f bands and compounds of Pb, Bi or Po weren't tested."}, "notes": ["Masses are in electron masses, at the polar phonons' energy from each band edge, and α is the Fröhlich coupling. The model leaves out short-range forces, which can trap a carrier whatever its α.", "Here k is in the reciprocal vectors of the cell that is given.", "The remaining notes are on the crystal's structure and ground state.", "The gap in r²SCAN is typically 20 to 30% too narrow, by our tests."], "values": {"electron_frohlich_coupling": 6.37, "electron_polaron_binding_meV": null, "electron_polaron_mass_m_e": null, "hole_frohlich_coupling": null, "hole_polaron_binding_meV": null, "hole_polaron_mass_m_e": null, "mean_longitudinal_polar_phonon_meV": 47}, "structure": {"cell": {"a": 14.514, "b": 6.331, "c": 5.42, "beta": 105.7}, "sites": [["Na", "4c", 0.2278, 0, 0.4784], ["H", "4c", 0.086, 0.6464, 0.258], ["H", "4c", 0.0975, 0.6559, 0.5519], ["S", "4c", 0.0234, 0.085, 0.8414], ["S", "4c", 0.1343, 0.3193, 0.9168], ["O", "4c", 0.0892, 0.5271, 0.8836], ["O", "4c", 0.1245, 0.7058, 0.4171], ["O", "4c", 0.1813, 0.2672, 0.7183], ["O", "4c", 0.193, 0.2801, 0.1767]], "relaxed_in": "r²SCAN", "starting_structure": "a calculated one from the Materials Project"}, "ground_state": {"method": "r²SCAN", "program": "dft", "energy_above_hull_meV_per_atom": 40, "magnetic_order": "none"}, "notes_on_the_results": {"notes": ["ε∞ is 2.54 and ε₀ is 4.88, and 1/ε∞ − 1/ε₀, as a mean over directions, is 0.188. The longitudinal polar modes that screen most lie between 17 and 152 meV. One mean stands for them only roughly.", "Electrons, at a point near k = (0.05, 0.47, 0.49): the conductivity mass is 1.4, and α uses ⟨√m⟩² = 3.5. Summed over the polar modes, α is 6.37, and with a mean phonon of 48 meV the length √(ħ/2mω) is 4.7 Å. The polaron is bound by 345 meV, and its mass is 440. With the band's anisotropy, the coupling is taken to add to the polaron's mass as α = 12.26 would in a round band. By direction and band, the masses run from about 0.48 to 46 or more, so one mass stands for them only roughly. The polaron's binding and mass count as no value, since so strongly coupled a carrier may well trap itself and hop, which a large polaron's model doesn't describe.", "Holes, at the zone-boundary point k = (0.5, 0.5, −0.5): the conductivity mass is 1.9, and α uses ⟨√m⟩² = 4.8. Summed over the polar modes, α is 7.52, and with a mean phonon of 47 meV the length √(ħ/2mω) is 4.1 Å. The polaron is bound by 420 meV, and its mass is 370. With the band's anisotropy, the coupling is taken to add to the polaron's mass as α = 11.07 would in a round band. By direction and band, the masses run from about 0.85 to 80 or more, so one mass stands for them only roughly. The polaron's binding and mass are unsure, since so strongly coupled a carrier may well trap itself and hop, which a large polaron's model doesn't describe. Another valley at Γ, 0.15 eV further from the gap, is left out. None of these numbers for the holes counts as a value, since in some directions their band turns back short of the energy at which its mass is fitted, which can make the conductivity mass several times too light."]}, "run_times": {"this_property": ["r²SCAN DFPT Γ-point phonons, permittivity and Born charges with their ground state (18 atoms, 48 k-points, further k-points of its own for the field's response): 43 s on 16 vCPUs (AMD EPYC).", "r²SCAN single point with band energies, 2 runs (18 atoms, 48 k-points): 20 s (bands at 189 k-points) and 39 s (bands at 392 k-points) on 16 vCPUs (AMD EPYC).", "r²SCAN single point with band energies, 3 runs (18 atoms, 48 k-points, bands at 5 k-points): 11 to 18 s each on 4 vCPUs, summing to 44 s.", "Together these used 30 vCPU-minutes."]}}